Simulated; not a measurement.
{"formula": "Ra2SrTeO6", "space_group": "Fm-3m", "property": "spin–orbit splittings at the band edges", "method": {"name": "r²SCAN with spin–orbit coupling", "program": "dft", "known_error": "In our tests on 11 semiconductors with no atom heavier than tellurium, r²SCAN's split-off energies were typically 5% under the measured ones (in Carrier and Wei, arXiv:cond-mat/0403409), while its gaps are usually too narrow, and its spin splittings have had only one test against measurement (Sakano et al., arXiv:1205.3005)."}, "notes": ["The bands, and so the gap, were made self-consistent with spin–orbit coupling, with no atom moved.", "The crystal has an inversion, which with time reversal keeps every level twofold, so no band's spins are split.", "The remaining notes are on the crystal's structure and ground state.", "Nearly all the compounds of Ra from which the hull is built are copies of like elements' compounds, so a missing competing phase is likelier than usual.", "The gap in r²SCAN is typically 20 to 30% too narrow, by our tests."], "values": {"r²SCAN_gap_without_the_coupling_eV": 3.98, "r²SCAN_gap_with_the_coupling_eV": 3.99, "valence_top_at": "Γ", "conduction_bottom_at": "Γ", "valence_split_off_energy_eV": 0.018, "valence_spin_splitting_meV": 0, "valence_spin_splitting_coefficient_α_eV_Å": 0, "conduction_spin_splitting_meV": 0, "conduction_spin_splitting_coefficient_α_eV_Å": 0}, "structure": {"cell": {"a": 8.694}, "sites": [["Ra", "8c", 0.25, 0.25, 0.25], ["Sr", "4a", 0, 0, 0], ["Te", "4b", 0.5, 0.5, 0.5], ["O", "24e", 0.2772, 0, 0]], "relaxed_in": "r²SCAN", "starting_structure": "a guess, made by putting other elements into another crystal's structure, with its cell estimated from like compounds, by learned potentials and a fit to DFT's volumes"}, "ground_state": {"method": "r²SCAN", "program": "dft", "energy_above_hull_meV_per_atom": 0, "magnetic_order": "none"}, "notes_on_the_results": {"notes": ["Without the coupling, the valence edge at Γ is a threefold level. With it, the edge there is fourfold, counting spins, and a twofold level lies 18 meV lower, which is the split-off energy.", "Without the coupling, the conduction edge isn't a threefold level that lies clear of the other bands, so it gets no split-off energy.", "The remaining notes are on the crystal's structure and ground state.", "The crystal's relaxation began in space group R-3 with 10 atoms in the primitive cell, and ended within 0.03 Å of the higher symmetry of space group Fm-3m."]}, "run_times": {"this_property": ["r²SCAN+SOC single point with band energies (10 atoms, 4×4×4 k-mesh, with a search for the band edges over many further k-points): 36 s on 16 vCPUs (Intel Xeon)."]}}